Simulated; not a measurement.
{"formula": "YScIr2", "space_group": "P4/mmm", "property": "surface energy and work function", "of": {"face": "(1 0 0)", "termination": "half a plane of YSc, with 2 Ir at 1.63 Å beneath it as cut"}, "method": {"name": "r²SCAN on a slab", "program": "dft", "known_error": "In our r²SCAN tests, work functions were 0.2 eV too low on average and up to 0.7 (37 faces of 16 crystals), and five elements' mean surface energies within 21% of measurement; compounds' are untested."}, "notes": ["The surface stress is rough: in our test on one face of a metal, it went from 0.8 to 1.9 N/m with the mesh and the thickness.", "The cut leaves half of one plane on each side, and a face that ends in a whole plane can have very different values.", "The cut breaks 17.9 Sc–Ir (2.79 Å), 17.9 Y–Ir (2.96 Å), 9.0 Ir–Ir (3.26 Å), 9.0 Sc–Sc (3.26 Å), 9.0 Y–Y (3.26 Å) and 4.5 Y–Sc (3.42 Å) bonds per nm², for the two new faces together.", "The slab is bare and stoichiometric. A learned potential (PET-OMat) chose its cut and starting positions, from which r²SCAN relaxed it. A reconstruction may have been missed, and no other thickness was tried.", "The values leave out spin–orbit coupling."], "values": {"surface_energy_J_per_m2": 2.22, "work_function_eV": 2.46, "tensile_surface_stress_averaged_over_directions_N_per_m": 3.8, "outer_atoms_move_out_from_slab_middle_A": {"Y": -0.12, "Sc": -0.21}}, "structure": {"cell": {"a": 3.262, "c": 6.844}, "sites": [["Y", "1a", 0, 0, 0], ["Sc", "1b", 0, 0, 0.5], ["Ir", "2h", 0.5, 0.5, 0.2703]], "relaxed_in": "r²SCAN", "starting_structure": "a calculated one from the Alexandria database", "slab": {"atoms": 40, "thickness_A": 16.3, "surface_cell": {"a": 6.52, "b": 7.58, "gamma": 64.5}}}, "ground_state": {"method": "r²SCAN", "program": "dft", "energy_above_hull_meV_per_atom": 28, "magnetic_order": "none"}, "notes_on_the_results": {"notes": ["Another cut of this face gives 2.4 J/m², as the mean of its two sides.", "Another cut of this face gives 2.01 J/m²."]}, "run_times": {"this_property": ["The learned potential PET-OMat, first guess at the structure, which DFT may not use (4 atoms): 11 s on 4 vCPUs (AMD EPYC).", "The learned potential PET-OMat, screening and relaxations of candidate slabs, 4 runs (at most 112 atoms): from 16 s (1 face) to 2.4 min (14 faces) on 16 vCPUs, summing to 3.8 min.", "r²SCAN relaxation in a fixed cell, 5 runs (cell with vacuum): from 25 s (16 atoms, 64 k-points, 4 steps) to 97 s (20 atoms, 72 k-points, 5 steps) on 16 vCPUs (Intel Xeon), summing to 5.3 min.", "r²SCAN single point, 5 runs: from 14 s (8 atoms, 1,620 k-points) to 4.8 min (40 atoms, 81 k-points, cell with vacuum) on 16 vCPUs (Intel Xeon), summing to 9.3 min.", "r²SCAN single point, 4 runs: from 38 s (8 atoms, 1,440 k-points) to 86 s (16 atoms, 144 k-points, cell with vacuum) on 4 vCPUs (Intel Xeon), summing to 3.6 min.", "Together these used 5.1 vCPU-hours.", "These runs were for 5 cuts of its faces together."]}}